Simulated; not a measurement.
{"formula": "MoMn2GaN", "space_group": "P4/mmm", "property": "orbital make-up of the electronic states", "method": {"name": "r²SCAN, with Löwdin's projections of the states", "program": "our DFT code", "known_error": "In our tests on 61 crystals, our DFT code and VASP agreed within 0.05 eV on a centre and 1 point on a share nine times in ten, but another choice of orbitals often changes a share by 10 to 60% of itself, and typically moves a centre by 0.1 eV, or by 0.3 for an early metal's d and 0.7 for a metal's p."}, "notes": ["Our DFT code projects the states on free atoms' orbitals, made orthogonal by Löwdin's method, and our own script averages over energy, so counts and shares are approximate.", "A shell's centre is the mean energy of the middle 80% of its filled states, over all its element's atoms, and its marks are the means around their 10% and 90% points. Its count includes its share of the bonds, so a formally empty shell has one too.", "What a shell has below the lowest energy that is counted, as in the 2s bands of N, O and F, is left out, so its count can be short.", "Energies are from the Fermi level, and states are counted down to −12 eV, or −17 for Ga 4s. A shell may have gaps between its marks, so its centre is a mean and needn't be a level. Weight in a distant band can pull a mark far out, and the centre too.", "Densities of states are of both spins, and are converged to about 5%, except beside narrow peaks and in dips. Those at the Fermi level are averaged over about 0.1 eV, so beside a steep edge they take in its tail.", "The rest of the states lies in shells that aren't named, such as most elements' outer s, or in no orbital, as between the atoms. Most metals' empty p shells aren't projected on, so their neighbours' counts and shares take in part of that weight.", "The remaining notes are on the crystal's structure and ground state.", "r²SCAN can give a metal moments that are too large, or that the real one lacks, and can choose the wrong order."], "caution": "The crystal's structure or ground state is in some doubt; see the notes after the results.", "values": {"filled_shells": {"Mo 4d": {"electrons_per_atom": 5.2, "centre_eV": -3.02, "lower_mark_eV": -7.4, "upper_mark_eV": -0.9}, "Mn 3d": {"electrons_per_atom": 5.6, "centre_eV": -3.1, "lower_mark_eV": -5.9, "upper_mark_eV": -1.1}, "Ga 4s": {"electrons_per_atom": 1.2, "centre_eV": -7.74, "lower_mark_eV": -9.1, "upper_mark_eV": -4.2}, "Ga 4p": {"electrons_per_atom": 2.5, "centre_eV": -3.58, "lower_mark_eV": -6.2, "upper_mark_eV": -1.3}, "N 2p": {"electrons_per_atom": 4.2, "centre_eV": -6.89, "lower_mark_eV": -8.6, "upper_mark_eV": -3.8}}, "states_at_the_fermi_level_per_eV_per_atom": 0.31, "mean_states_per_eV_per_atom_in_ranges_from_the_fermi_level": {"−1.5 to 0 eV": 0.5, "−0.3 to 0 eV": 0.25, "0 to 0.3 eV": 0.4, "0 to 1.5 eV": 0.73}, "shares_at_the_fermi_level_percent": {"Mn 3d": 52, "Mo 4d": 31, "Ga 4p": 7, "N 2p": 3, "Ga 4s": 1, "the rest": 6}, "states_at_the_fermi_level_per_eV_per_atom_of_its_element": {"Mo 4d": 0.47, "Mn 3d": 0.39, "Ga 4s": 0.018, "Ga 4p": 0.11, "N 2p": 0.043}}, "structure": {"cell": {"a": 3.93, "c": 4.1}, "sites": [["Mo", "1a", 0, 0, 0], ["Mn", "2e", 0, 0.5, 0.5], ["Ga", "1c", 0.5, 0.5, 0], ["N", "1b", 0, 0, 0.5]], "relaxed_in": "r²SCAN", "starting_structure": "a calculated one from the Alexandria database"}, "ground_state": {"method": "r²SCAN", "program": "our DFT code", "energy_above_hull_meV_per_atom": 19, "magnetic_order": "antiferromagnetic"}, "notes_on_the_results": {"notes": ["Within 1.5 eV of the Fermi level the density of states, per eV and atom and averaged over about 0.1 eV, is highest (1.32) at the upper end of that range. Within 1.5 eV of the Fermi level it is lowest (0.24) at −0.20 eV.", "The remaining notes are on the crystal's structure and ground state.", "In its magnetic order, a distortion strains the crystal by up to 0.3%, which is averaged out in the structure that is given."]}, "run_times": {"this_property": ["Our DFT code, r²SCAN single point with density of states (10 atoms, 9×9×9 k-mesh, 16×16×16 k-mesh for the density of states, spin-polarised): 60 s on 16 vCPUs (AMD EPYC)."]}}